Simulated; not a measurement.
{"formula": "Rb3CeSc2Te6", "space_group": "C2/m", "property": "band gap", "method": {"name": "HSE06, without phonons or spin–orbit coupling", "program": "dft", "known_error": "We have no test on such magnets, and in our tests on 44 magnetic insulators of 3d metals HSE06 missed the measured gap by 0.7 eV on average."}, "notes": ["The least direct gap is taken within one spin.", "Spin–orbit coupling, which is left out, may narrow this gap.", "In our tests on 257 tellurides, it took 0.2 eV off the gap in the median, and up to 0.6.", "HSE06 with spin–orbit coupling isn't set up here for magnets.", "Coordinates of k are in the reciprocal axes of the conventional cell.", "The remaining notes are on the crystal's structure and ground state.", "r²SCAN leaves the 4f electron of trivalent Ce at the Fermi level, which can make an insulator a metal. A partly filled 4f shell has several states in r²SCAN, and a calculation can end in one that is up to 0.1 eV per atom above the lowest.", "r²SCAN+rVV10 can choose the wrong magnetic order, or give one to a crystal that really has none."], "caution": "The crystal's structure or ground state is in some doubt; see the notes after the results.", "values": {"band_gap_eV": 1.81, "gap_type": "between opposite spins", "valence_top_at": "Γ", "conduction_bottom_at": "zone-boundary point k = (0, 1, 0)", "least_direct_gap_eV": 2.51, "least_direct_gap_at": "zone-boundary point k = (0, 1, 0)", "band_gap_with_spin_orbit_eV": null}, "structure": {"cell": {"a": 7.672, "b": 13.287, "c": 8.787, "beta": 106.99}, "sites": [["Rb", "2a", 0, 0, 0], ["Rb", "4g", 0, 0.3401, 0], ["Ce", "2d", 0, 0.5, 0.5], ["Sc", "4h", 0, 0.1675, 0.5], ["Te", "4i", 0.2111, 0, 0.6944], ["Te", "8j", 0.2429, 0.3232, 0.6974]], "relaxed_in": "r²SCAN+rVV10", "starting_structure": "a calculated one from the Alexandria database"}, "ground_state": {"method": "r²SCAN+rVV10", "program": "dft", "energy_above_hull_meV_per_atom": 14, "band_gap_eV": 0.78, "magnetic_order": "ferromagnetic", "kind_of_order_is_decided_in_this_method": false}, "notes_on_the_results": {"notes": ["The valence top is in the minority spin, and the conduction bottom in the other.", "The remaining notes are on the crystal's structure and ground state.", "The magnetic order is undecided, since the lowest states are too close to rank with confidence. The spins lie 7.7 Å or more apart and hardly couple, so they would be paramagnetic at all but the lowest temperatures."]}, "run_times": {"this_property": ["HSE06 single point with band energies, with its SCF unconverged, 2 runs (12 atoms, 3×3×3 k-mesh, bands at 7 k-points, spin-polarised): 50 to 82 s each on 16 vCPUs (AMD EPYC).", "PBEsol+U single point, 2 runs (12 atoms, 8 k-points, spin-polarised): 33 to 90 s each on 4 vCPUs (Intel Xeon).", "PBEsol+U search for the lowest filling of the orbitals (12 atoms, 8 k-points, spin-polarised, light settings): 52 s on 4 vCPUs (Intel Xeon).", "HSE06 single point with band energies (12 atoms, 3×3×3 k-mesh, bands at 7 k-points, spin-polarised): 4.8 min on 32 vCPUs (Intel Xeon).", "Together these used 3.3 vCPU-hours."]}}